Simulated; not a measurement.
{"formula": "La3Mo4O16F", "space_group": "P-1", "property": "point defect", "of": {"defect": "Zr on La's site", "site": ["La", "2i", 0.2162, 0.7206, 0.3774]}, "method": {"name": "HSE06 supercell at one k-point, with the atoms held where r²SCAN left them after a search in PBEsol, and corrected for its size", "program": "VASP 6.6.1, with our DFT code for the band gap and the permittivities, and pydefect 0.10.1 for the correction"}, "notes": ["Where Zr has a partly filled d or f shell, its levels are less sure, since its structures and spins come from semilocal functionals, and a hybrid too can misplace such a shell.", "Only the nearest neighbours are listed, so longer bonds may be left out.", "In such a compound of Mo, HSE06's gap may be too wide as well as too narrow, and the levels' depths err with it.", "The remaining notes are on the crystal's structure and ground state.", "In a wide-gap oxide of Ti, V, Nb, Ta, Mo or W, the gap in r²SCAN is typically 0 to 15% below the measured edge of absorption, by our tests."], "values": {"host_band_gap_eV": 5.09, "stable_charges": [1, 0], "further_charges_may_be_stable": true, "transition_levels": [{"charges": "+1/0", "above_valence_band_eV": 4.32, "below_conduction_band_eV": 0.77}]}, "structure": {"cell": {"a": 7.255, "b": 7.461, "c": 14.74, "alpha": 102.36, "beta": 101.33, "gamma": 100.24}, "sites": [["La", "2i", 0.1085, 0.1643, 0.2389], ["La", "2i", 0.2162, 0.7206, 0.3774], ["La", "2i", 0.2797, 0.6555, 0.1052], ["Mo", "2i", 0.1603, 0.4255, 0.8309], ["Mo", "2i", 0.2286, 0.2598, 0.4883], ["Mo", "2i", 0.3089, 0.0918, 0.015], ["Mo", "2i", 0.4003, 0.9246, 0.6715], ["O", "2i", 0.0291, 0.7859, 0.2139], ["O", "2i", 0.0697, 0.2275, 0.5616], ["O", "2i", 0.0915, 0.5448, 0.9321], ["O", "2i", 0.1249, 0.543, 0.7412], ["O", "2i", 0.1429, 0.9613, 0.9081], ["O", "2i", 0.164, 0.4168, 0.4186], ["O", "2i", 0.191, 0.9176, 0.7151], ["O", "2i", 0.2086, 0.0572, 0.3921], ["O", "2i", 0.24, 0.3051, 0.0436], ["O", "2i", 0.2631, 0.9957, 0.1141], ["O", "2i", 0.3346, 0.8928, 0.5466], ["O", "2i", 0.3951, 0.388, 0.8611], ["O", "2i", 0.4349, 0.8498, 0.2765], ["O", "2i", 0.4505, 0.8272, 0.0001], ["O", "2i", 0.4635, 0.3375, 0.5595], ["O", "2i", 0.4752, 0.2444, 0.3], ["F", "2i", 0.2317, 0.4854, 0.2309]], "relaxed_in": "r²SCAN", "starting_structure": "a calculated one from the Materials Project"}, "ground_state": {"method": "r²SCAN", "program": "our DFT code", "energy_above_hull_meV_per_atom": 8, "magnetic_order": "none"}, "notes_on_the_results": {"notes": ["Charges from +1 to −1 were calculated, in a supercell of 96 atoms whose images lie 9.4 Å apart. There, at one mean-value k-point, away from Γ, VASP relaxed 13 defect structures with PBEsol, and then, with r²SCAN, the best at each charge that the defect held. A relaxation stops, often at its first step in the second functional, once it is predicted to gain under 4 meV more in the first or 8 meV in the second, and that gain is counted. One that runs out of steps may have up to 50 meV left. The size correction (after Kumagai and Oba) uses a static permittivity of 11.8 to 14.1 by axis. Of three sites it is on the one that is lowest at a charge of +1, by 0.23 and 0.35 eV in PBEsol. Its other charges were started only there, and on another site its levels may differ.", "VASP then ran HSE06 on two of the defect's structures and on the perfect cell, with the atoms held. Those are the states that were stable in r²SCAN or might become so, with any other spin that lay lowest in PBEsol but that neither of the two could hold, and the hybrid hasn't tested any other charge. The valence-band top is the perfect cell's highest level, moved by r²SCAN's step from its k-point to the true top, and the gap of 5.1 eV is HSE06's by our DFT code.", "As the Fermi level rises through the gap, the defect's charge goes from +1 to 0. (+1/0) lies 4.32 eV above the valence-band top and 0.77 eV below the conduction-band bottom. No negative state was found to be stable in the gap (but no starting structure put a second electron into the first one's distortion).", "Counting from the valence-band top, the study from r²SCAN's energies, in the same gap, has (+1/0) at 3.79 eV. That study's energy at a charge of 0 isn't plain r²SCAN's, whose self-interaction tends to spread a carrier. The trapped electron's energy is taken from its orbital, as calculated in the same structure without that carrier.", "At a charge of +1, it has 7 O at 2.16 to 2.31 Å and 1 F at 2.23 Å, where La had 8 O at 2.45 to 2.85 Å and 1 F at 2.51 Å (of which 1 O is now 3.55 Å away). At a charge of 0, with one unpaired electron and 84% of the atoms' spin on one Mo, it has 7 O at 2.06 to 2.38 Å and 1 F at 2.25 Å, where La had 8 O at 2.45 to 2.85 Å and 1 F at 2.51 Å (of which 1 O is now 3.50 Å away).", "With self-interaction taken out, the study in r²SCAN traps an electron 1.30 eV from the conduction-band bottom, at a charge of 0. Methods can differ by half an eV or more on such a carrier, even on one structure."], "on_the_method": {"known_error": "Twenty donors' levels were 0.13 eV from measured ones on average, but the eight deeper than 0.1 eV were 0.3 off and the worst 1.2."}}, "run_times": {"this_property": ["Our DFT code, r²SCAN single point (48 atoms, 18 k-points): 17 s on 16 vCPUs (AMD EPYC).", "Our DFT code, HSE06 single point with band energies (48 atoms, 8 k-points, bands at 5 k-points): 8.1 min on 32 vCPUs (AMD EPYC).", "Our DFT code, r²SCAN single point with band energies (48 atoms, 32 k-points, bands at 4 k-points): 11 s on 16 vCPUs (AMD EPYC).", "Our DFT code, r²SCAN DFPT Γ-point phonons, permittivity and Born charges with their ground state (48 atoms, 18 k-points, further k-points of its own for the field's response): 5.0 min on 16 vCPUs (AMD EPYC).", "pydefect, finite-size charge corrections, 21 runs: 2 to 6 s each on 4 vCPUs, summing to 63 s.", "Its runs, timed or not, include those on the perfect crystal, and the semilocal search for the defect's structures."]}}